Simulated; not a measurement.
{"formula": "Sr2NiRhO6", "space_group": "P2_1/c", "property": "Bader charges", "method": {"name": "r²SCAN+U (U = 2.4 eV on Ni), with Bader's analysis of the density", "program": "our DFT code", "known_error": "In our tests on over 100 crystals, our DFT code's and VASP's mean charges of an element differed by 0.01 e in the median, and by about 0.3 e at most, in perchlorates, where our DFT code's match a calculation with all the electrons."}, "notes": ["A Bader charge is not an oxidation state: in a salt it's usually smaller, and in an alloy it also counts how the atoms share the space.", "Our own script averages the atoms' charges, and gives any maximum of the density on a bond between two like atoms of a non-metal or metalloid to those atoms.", "The remaining notes are on the crystal's structure and ground state.", "r²SCAN+U can choose the wrong magnetic order, or give one to a crystal that really has none."], "caution": "The crystal's structure or ground state is in some doubt; see the notes after the results.", "values": {"mean_charges_e": {"Sr": 1.64, "Ni": 1.41, "Rh": 1.96, "O": -1.11}, "mean_basin_volumes_Å3": {"Sr": 15.4, "Ni": 8.1, "Rh": 9.4, "O": 12.0}}, "structure": {"cell": {"a": 5.553, "b": 5.524, "c": 9.6, "beta": 125.27}, "sites": [["Sr", "4e", 0.2522, 0.0183, 0.7498], ["Ni", "2a", 0, 0, 0], ["Rh", "2d", 0.5, 0, 0.5], ["O", "4e", 0.2106, 0.0028, 0.2565], ["O", "4e", 0.2566, 0.7187, 0.0247], ["O", "4e", 0.3067, 0.2298, 0.0238]], "relaxed_in": "r²SCAN+U (U = 2.4 eV on Ni)", "starting_structure": "a calculated one from the Alexandria database"}, "ground_state": {"method": "r²SCAN+U", "program": "our DFT code", "energy_above_hull_meV_per_atom": 0, "magnetic_order": "antiferromagnetic"}, "notes_on_the_results": {"notes": ["The remaining notes are on the crystal's structure and ground state.", "In its magnetic order, a distortion shifts atoms by up to 0.02 Å, which is averaged out in the structure that is given.", "The crystal has moments on Rh, which has no U, and in our tests on such compounds the gap in r²SCAN+U was typically a third of HSE06's.", "The ground state leaves out spin–orbit coupling, which is strong on Rh, and can change or remove the moments, and with them the order and any gap."]}, "run_times": {"this_property": ["Our DFT code, r²SCAN+U single point with Bader charges (40 atoms, 96 k-points, spin-polarised): 3.8 min on 16 vCPUs (AMD EPYC)."]}}